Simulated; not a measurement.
{"formula": "Ta4FeNi", "space_group": "P4/mcc", "property": "magnetic ordering temperature, exchange couplings and magnons", "method": {"name": "r²SCAN linear response, with a classical Monte Carlo", "program": "The DFT code and UppASD 6.0.2"}, "notes": ["The spins are turned slightly, with all the electrons free to relax, and the energy is mapped on E = −Σ J e·e over pairs of unit vectors, so a positive J favours parallel spins.", "The Curie–Weiss temperature is much rougher than an ordering temperature, and can have the wrong sign where couplings compete.", "A coupling's neighbours are the number of such pairs that an atom of its first site has, on average.", "The values leave out spin–orbit coupling.", "The remaining notes are on the crystal's structure and ground state.", "r²SCAN puts the magnetic metals Cr, Fe and Co too low in energy beside many of their compounds, so one that has been made can seem unstable, most of all where that element is among its competing phases.", "r²SCAN can give a metal moments that are too large, or that the real one lacks, and can choose the wrong order."], "values": {"curie_temperature_K": 376, "mean_field_temperature_K": 566, "curie_weiss_temperature_K": 566, "model_keeps_the_order": true, "magnon_bandwidth_meV": 327, "spin_wave_stiffness_meV_Å2": 1480, "exchange_stiffness_pJ_per_m": 5.0, "mean_spins_by_hirshfeld_partitioning_μB": {"Fe": 1.44}, "chief_couplings": [{"pair": "Fe–Fe", "distance_Å": 2.45, "neighbours": 2, "J_meV": 42.1}, {"pair": "Fe–Fe", "distance_Å": 4.89, "neighbours": 2, "J_meV": 13.1}, {"pair": "Fe–Fe", "distance_Å": 6.18, "neighbours": 4, "J_meV": 3.3}, {"pair": "Fe–Fe", "distance_Å": 6.65, "neighbours": 8, "J_meV": -0.44}, {"pair": "Fe–Fe", "distance_Å": 7.34, "neighbours": 2, "J_meV": 3.6}, {"pair": "Fe–Fe", "distance_Å": 7.88, "neighbours": 8, "J_meV": 0.7}]}, "structure": {"cell": {"a": 6.179, "c": 4.892}, "sites": [["Ta", "8m", 0.1594, 0.3393, 0], ["Fe", "2a", 0, 0, 0.25], ["Ni", "2c", 0.5, 0.5, 0.25]], "relaxed_in": "r²SCAN", "starting_structure": "a calculated one from the Alexandria database"}, "ground_state": {"method": "r²SCAN", "program": "dft", "energy_above_hull_meV_per_atom": 23, "magnetic_order": "ferromagnetic"}, "notes_on_the_results": {"notes": ["In this calculation it is a metal. The moments on Ta (0.14 μB) and Ni (0.10 μB) count as induced, and not as spins. Induced moments are by Hirshfeld's partitioning. The spins of Fe are given the atoms' own moments, by Hirshfeld's partitioning, since the DFT code's figure for the moment that turns with each is much smaller, or of the other sign. The magnons depend on that choice, and are rough.", "All of one atom's couplings add up to: Fe +146 meV. The model fades them out between 12 and 24 Å, and each sum is of the faded ones, though the chief couplings are given whole.", "In the model this order is stable against every small turn, so no spiral, canting or other order lies lower.", "The magnons are from linear spin-wave theory without anisotropy. Their stiffness is the geometric mean of three principal values that run from 1200 to 2400 meV Å². The stiffness is for the crystal's own net moment, which is 0.54 times the sum of the model's spins. The higher magnons would be broadened by the electrons' spin flips.", "The response is on a k-mesh of 500 points, with a smearing of 0.1 eV.", "A metal's distant couplings converge slowly. In our test on 142 metals of up to 16 atoms, by the force theorem, a k-mesh 1.5 times as fine, with the couplings faded out by 36 Å, changed the mean-field temperature by a median 1%. It changed those stiffnesses and magnon speeds that we would give as values by a median 3%, and one in ten by over 14%, and it reversed the order's stability against small turns in 9 of the metals."]}, "run_times": {"this_property": ["r²SCAN single point (12 atoms, 72 k-points, spin-polarised, light settings): 7 s on 4 vCPUs (AMD EPYC).", "r²SCAN single point with exchange couplings (12 atoms, 500 k-points, spin-polarised): 6.5 min on 8 vCPUs (Intel Xeon).", "UppASD, classical Heisenberg Monte Carlo temperature scan with the model's ground state and spin waves (2 spins and 622 couplings per cell, supercells of some thousands of spins): 5.2 min on 2 vCPUs (AMD EPYC).", "Together these used 63 vCPU-minutes."]}}